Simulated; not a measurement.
{"formula": "Na3Sn2TaSe6", "space_group": "C2/m", "property": "refractive index and optical absorption", "method": {"name": "r²SCAN+rVV10 by independent particles, moved to HSE06's gap, without excitons, local fields, phonons or spin–orbit coupling", "program": "dft", "known_error": "In our tests on 54 crystals with direct gaps over 1.2 eV, it missed the refractive index measured below the gap by 3% on average, while Abbe numbers were about a quarter too high, and absorption near the edge was often only half the measured."}, "notes": ["Coordinates of k are in the reciprocal axes of the conventional cell."], "caution": "Some of these results are doubtful; see the notes after them.", "structure": {"cell": {"a": 7.136, "b": 12.361, "c": 7.058, "beta": 110.01}, "sites": [["Na", "2a", 0, 0, 0], ["Na", "4g", 0, 0.3246, 0], ["Sn", "4h", 0, 0.165, 0.5], ["Ta", "2d", 0, 0.5, 0.5], ["Se", "4i", 0.2768, 0, 0.7246], ["Se", "8j", 0.2256, 0.3495, 0.7253]], "relaxed_in": "r²SCAN+rVV10", "starting_structure": "a calculated one from the Alexandria database"}, "values": {"refractive_index_at_long_wavelengths": 4.13, "electronic_permittivity": 18.1, "refractive_index_at_589_nm": 2.25, "refractive_index_at_589_nm_by_polarisation": {"along a": 1.78, "along b": 1.89, "perpendicular to the ab plane": 3.09}, "birefringence_at_long_wavelengths": 2.13, "birefringence_at_589_nm": 1.315, "abbe_number": null, "onset_of_direct_absorption_at_1_per_μm_eV": 0.73, "onset_above_band_gap_eV": 0.13, "onset_of_direct_absorption_at_10_per_μm_eV": 0.85, "direct_absorption_at_589_nm_per_μm": 18, "efficiency_of_an_ideal_solar_cell_0.5_μm_thick_by_direct_absorption_percent": 17.7}, "ground_state": {"method": "r²SCAN+rVV10", "program": "dft", "energy_above_hull_meV_per_atom": 0, "magnetic_order": "none"}, "notes_on_the_results": {"notes": ["Every transition is moved up by 0.24 eV, which makes the least direct gap 0.63 eV, as in HSE06. The band gap in HSE06 is 0.59 eV, and without phonons nothing is absorbed between the two.", "The transition across r²SCAN+rVV10's least direct gap, at the zone-boundary point k = (0, 1, 0), is weak: its Kane energy 2|p|²/m is 0.41 eV, as a mean over polarisations. The first transition at that point whose mean Kane energy is 1 eV or more lies 0.23 eV higher.", "Some polarisation reaches 1 per μm at 0.69 eV, and at 2.04 eV all of them do, a spread of 1.36 eV. The first polarisation lies along b and the last perpendicular to the ab plane, 90° apart.", "Up to 8 eV, the mean ε₂, smoothed by 0.1 eV, has peaks of 26 at 1.0 eV, 12 at 4.5 eV and 11 at 5.8 eV.", "Light of 589 nm lies above the direct gap, so the index there is the real part of a complex one, which we haven't tested and which can change fast with the wavelength. The mean index rises by 0.8794 from 656 to 486 nm, for an Abbe number of 1.4, which doesn't count, since the crystal absorbs at or near those wavelengths.", "The mean indices, the absorption, its onsets and the efficiency are from n and k averaged over the three principal polarisations, whose permittivities are the eigenvalues of the complex tensor. The electronic permittivity is the mean of those eigenvalues in the static limit, and so needn't be the mean index squared. At 589 nm the three polarisations have indices of 1.78, 1.89 and 3.09, and coefficients 4πk/λ of 26, 26 and 1.3 per μm. The onsets that are given for single polarisations are for linear ones, which needn't be these. Where the polarisations differ much, a real film or powder can be far from their mean, depending on its grains' size and orientation.", "Sunlight (AM1.5G) offers 62.6 mA/cm² above the band gap of 0.59 eV, of which a film 500 nm thick on a mirror, with no reflection at its front, absorbs 59.4. With only the radiative loss of a perfect absorber with that gap, a film's efficiency would be 17.7%.", "The onsets share the error of HSE06's gap. In our tests on 27 semiconductors to which it gave under 1 eV, HSE06 missed the measured gap by 0.2 eV on average.", "The remaining notes are on the crystal's structure and ground state.", "In r²SCAN+rVV10, a gap as narrow as this crystal's is often half the real one, or less."]}, "run_times": {"this_property": ["HSE06 single point with band energies (12 atoms, 4×4×4 k-mesh, bands at 1 k-point): 45 s on 16 vCPUs (Intel Xeon).", "HSE06 single point (12 atoms, 4×4×4 k-mesh): 32 s on 16 vCPUs (Intel Xeon).", "r²SCAN+rVV10 single point with independent-particle optics (12 atoms, 5×5×5 k-mesh, 141 bands, k·p interpolation between the k-points): 50 s on 16 vCPUs (Intel Xeon).", "r²SCAN+rVV10 single point with independent-particle optics (12 atoms, 5×5×5 k-mesh, 1 k-point for the optics, 21 empty bands): 21 s on 16 vCPUs (Intel Xeon).", "Together these used 39 vCPU-minutes."]}}